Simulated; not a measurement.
{"formula": "C16H20FeLiN", "space_group": "P-1", "property": "spin–orbit splittings at the band edges", "method": {"name": "r²SCAN with spin–orbit coupling", "program": "dft", "known_error": "In our tests on 11 semiconductors with no atom heavier than tellurium, r²SCAN's split-off energies were typically 5% under the measured ones (in Carrier and Wei, arXiv:cond-mat/0403409), while its gaps are usually too narrow, and its spin splittings have had only one test against measurement (Sakano et al., arXiv:1205.3005)."}, "notes": ["The bands, and so the gap, were made self-consistent with spin–orbit coupling, with no atom moved.", "The crystal has an inversion, which with time reversal keeps every level twofold, so no band's spins are split.", "Coordinates of k are in the reciprocal axes of the conventional cell.", "The remaining notes are on the crystal's structure and ground state.", "In a crystal of molecules, the gap in r²SCAN+rVV10 was typically 35 to 45% narrower than by G₀W₀ in our tests."], "structure": {"cell": {"a": 7.375, "b": 9.183, "c": 10.287, "alpha": 107.33, "beta": 98.28, "gamma": 101.74}, "sites": [["Li", "2i", 0.0702, 0.1074, 0.4654], ["Fe", "2i", 0.2583, 0.3096, 0.7309], ["C", "2i", 0.0001, 0.1361, 0.6598], ["C", "2i", 0.0266, 0.7075, 0.2903], ["C", "2i", 0.0742, 0.3751, 0.8513], ["C", "2i", 0.0867, 0.6909, 0.6873], ["C", "2i", 0.1055, 0.1537, 0.2041], ["C", "2i", 0.1241, 0.1259, 0.778], ["C", "2i", 0.1662, 0.2694, 0.895], ["C", "2i", 0.1977, 0.9824, 0.7729], ["C", "2i", 0.3574, 0.966, 0.6922], ["C", "2i", 0.3789, 0.8564, 0.1008], ["C", "2i", 0.385, 0.4081, 0.6014], ["C", "2i", 0.41, 0.253, 0.5824], ["C", "2i", 0.4613, 0.5942, 0.1872], ["C", "2i", 0.4647, 0.8938, 0.255], ["C", "2i", 0.465, 0.5023, 0.7441], ["C", "2i", 0.4988, 0.7503, 0.2856], ["N", "2i", 0.033, 0.8396, 0.7068], ["H", "2i", 0.0422, 0.4057, 0.3471], ["H", "2i", 0.0448, 0.1567, 0.1009], ["H", "2i", 0.0818, 0.495, 0.9135], ["H", "2i", 0.1111, 0.6572, 0.3513], ["H", "2i", 0.1502, 0.0451, 0.1894], ["H", "2i", 0.1674, 0.6877, 0.7847], ["H", "2i", 0.1698, 0.6695, 0.6075], ["H", "2i", 0.2288, 0.2552, 0.2533], ["H", "2i", 0.2574, 0.2961, 0.9959], ["H", "2i", 0.2518, 0.9878, 0.8804], ["H", "2i", 0.2356, 0.7783, 0.0711], ["H", "2i", 0.298, 0.9422, 0.5814], ["H", "2i", 0.3208, 0.4475, 0.5214], ["H", "2i", 0.3709, 0.9652, 0.08], ["H", "2i", 0.3592, 0.9318, 0.3133], ["H", "2i", 0.3723, 0.1547, 0.4847], ["H", "2i", 0.405, 0.8624, 0.6985], ["H", "2i", 0.3976, 0.5581, 0.0775], ["H", "2i", 0.4646, 0.7997, 0.0335], ["H", "2i", 0.4659, 0.6244, 0.7923]], "relaxed_in": "r²SCAN+rVV10", "starting_structure": "a measured one from the Crystallography Open Database"}, "values": {"r²SCAN_gap_without_the_coupling_eV": 3.06, "r²SCAN_gap_with_the_coupling_eV": 3.05, "valence_top_at": "zone-boundary point k = (0, 0, 0.5)", "conduction_bottom_at": "near k = (−0.42, 0.5, 0.33)", "valence_spin_splitting_meV": 0, "valence_spin_splitting_coefficient_α_eV_Å": 0, "conduction_spin_splitting_meV": 0, "conduction_spin_splitting_coefficient_α_eV_Å": 0}, "ground_state": {"method": "r²SCAN+rVV10", "program": "dft", "energy_above_hull_meV_per_atom": 172, "magnetic_order": "none"}, "notes_on_the_results": {"notes": ["Without the coupling, neither edge is a threefold level that lies clear of the other bands, so no split-off energy is given.", "The remaining notes are on the crystal's structure and ground state.", "Its volume ends 5% smaller than in the measured structure from which it began. The calculation leaves out thermal and zero-point expansion."]}, "run_times": {"this_property": ["r²SCAN single point, 2 runs (78 atoms): 10 s (18 k-points) and 30 s (80 k-points) on 16 vCPUs (Intel Xeon).", "r²SCAN single point with band energies, 3 runs (78 atoms, 18 k-points): from 9 s (bands at 15 k-points) to 22 s (bands at 46 k-points) on 16 vCPUs, summing to 48 s.", "r²SCAN+SOC single point with band energies (78 atoms, 18 k-points, with a search for the band edges over many further k-points): 45 s on 16 vCPUs (Intel Xeon).", "Together these used 35 vCPU-minutes."]}}